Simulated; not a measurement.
{"film": "amorphous Ga–Zn oxide (Ga:Zn = 2:1)", "defect": "an added water molecule", "series": "Water molecules in amorphous Ga–Zn oxide (Ga:Zn = 2:1), from site to site", "method": "Plane-wave PAW DFT in our DFT code, at the one k-point (¼, ¼, ¼) and at the film's own fixed lattice. r²SCAN found the structures, with the middle of a smooth cutoff at 330 eV in the searches and then at 540 eV. HSE06, DD-PBE0 and HISS are single points at those structures, at 510 eV. DD-PBE0 has 1/ε∞ = 0.313 of exact exchange, by the film's calculated ε∞, and HISS is a double range-separated hybrid. An even number of electrons was relaxed without spin, and then tested for a lower magnetic state in r²SCAN, but not in the hybrids. \"HSE06, relaxed\" is no single point, but has each structure converged again in HSE06. At each charge DFT relaxed starting structures about the site. Where a first round of those gave a form of the wanted sort, with an even number of electrons, a learned potential proposed more. The lowest form of that sort was taken, which needn't be the lowest in the cell. Where hops were searched, it then settled, step by step, into any lower minimum that it reaches with its charge kept, either over less than 0.2 eV or, if that minimum is no hop away, by a way no higher than its lowest hop. The film wasn't annealed about it. Only the neutral molecule was searched, whole or split into two hydroxyls. For those, each H in turn was also tried on every O within 6 Å of the chosen one, so they needn't be neighbours. The first starts lay within about 3.5 Å of the chosen O, and were followed wherever they relaxed to. No dispersion correction was added, which would lower a molecule's energy in the film. Its turning and rattling are treated as harmonic vibrations, which is crude in a wide void. A formation energy counts from the free molecule at rest. The edges are from a 2×2×2 mesh through Γ. Electrons that spread over more than a quarter of the atoms are the band's, and give no value. Atoms' charges and spins, lengths and harmonic wavenumbers are r²SCAN's, the last with all but the defect's own atoms held. A free energy adds the ideal gases, those atoms' modes and an O₂'s spin states, less the chosen O's three modes for each O of the film that those atoms include or replace, and no other change in the film's vibrations or edges. To see whether the glass itself had relaxed, each of r²SCAN's forms was undone and relaxed, which can miss a gain. A form one hop away wasn't, and may include one. It's the end of a hop that was recorded, and others may end lower. In, Ga and Zn count as bonded to O, F or N within 2.65, 2.35 and 2.5 Å, and to Cl within 0.35 more. Two anions are bonded within 2.1 Å, or 2.3 with Cl. A metal's count of O leaves out an added O₂. Its bond to O is broken or made if it passes that length by 0.15 Å on both sides. Coordinates are in Å from the middle of the defect's anions, or from the O that has most of a lone hole, as are a form's distances to the chosen site and to other forms. The film's change leaves out any atom that is added or taken out, with its bonds.", "film's_making": "The film is modelled by 8 cubic, periodic and stoichiometric cells of 168 atoms, with no surface and no hydrogen of their own. A learned potential cooled each from a melt, at 10 K/ps from 1,900 to 700 K, at no pressure. r²SCAN relaxed the cells to zero pressure, though a cube keeps a shear stress of about 1 GPa, and aged them: it put a vacancy (neutral, and +2) or a proton at each O, or a hydride beside each metal atom, relaxed, undid that and relaxed again, and kept any form that was over 0.04 eV lower with no O–O or metal–metal bond. A wider search can still find lower ones. A sputtered or ALD film isn't made so, and its structure may differ.", "known_errors": "At 30 sites of ten such defects in three compositions, r²SCAN's search was repeated with up to twice the starts and other random shakes. Of their 55 forms, 51 kept their energy within 0.05 eV. The other four differed by 0.3 to 0.5 eV (20 to 35% of r²SCAN's mean gap), two each way, so a search can miss a lower form. In cells four times as large, relaxed again in r²SCAN at the lower cutoff and with no new search, 55 formation energies moved by 0.13 eV, and 39 levels by 0.12 (root mean squares; both about 9% of that gap). Those of charged added O, of two holes and of two trapped electrons moved by up to 0.5. At the same structures, 16 r²SCAN levels differed in VASP by 0.04 eV, and 47 formation energies by 0.08 (root mean squares; 3 and 6% of that gap).", "lab_check": "No energy or level of this defect in an amorphous film was compared with a measurement, so those and their trends with composition are unchecked. In crystals, the enthalpies of making Zn(OH)₂, GaOOH and In(OH)₃ from their metals' oxides and water vapour were compared with measured ones, at 298 K and with r²SCAN's harmonic modes. HSE06's were 20% off (0.14 eV for each H₂O; a root mean square), within our bar of 0.2 eV, DD-PBE0's 19%, HISS's 18% and r²SCAN's 6%. HSE06's changes between metals were off by 97% of the measured changes (0.2 eV), which misses our bar of 50%, mostly as it binds GaOOH's water too weakly. The other hybrids' were about as far off, and r²SCAN's by 25%.", "cell": {"atoms": "Ga48 Zn24 O96", "side_Å": 12.83, "film's_density_g/cm³": 5.08}, "site": "cell 1, site 148, an O that was chosen beside its cell's widest void", "cell's_gap_eV": {"r²SCAN": 2.09, "HSE06": 3.31, "DD-PBE0": 4.66, "HISS": 4.27, "HSE06, relaxed": 3.34}, "charges": [{"charge": "0", "starting_structures": "174", "it_is": "two hydroxyls", "its_anions": [{"atom": "O", "its_metals_(and_how_many_O_each_has)": "Ga at 1.88 Å (4 O), Ga at 1.95 Å (5 O)", "Bader_charge_e": -1.31}, {"atom": "O", "its_metals_(and_how_many_O_each_has)": "Ga at 1.83 Å (4 O)", "Bader_charge_e": -1.31}], "hydrogen": [{"nearest_O_Å": 0.972, "next_O_Å": 1.89, "between_those_O_Å": 2.77, "nearest_O's_metals": "Ga at 1.83 Å (4 O)", "other_H_Å": 2.4, "Bader_charge_e": 0.61}, {"nearest_O_Å": 0.998, "next_O_Å": 1.6, "between_those_O_Å": 2.59, "nearest_O's_metals": "Ga at 1.88 Å (4 O), Ga at 1.95 Å (5 O)", "other_H_Å": 2.4, "Bader_charge_e": 0.65}], "from_the_chosen_site_Å": 3.99, "film's_change": {"furthest_move": "Ga by 1.09 Å", "move_over_0.5_Å": "2 Ga, 2 O and 1 Zn", "bonds_broken": "2 Ga–O and 2 Zn–O", "bonds_made": "1 Ga–O and 2 Zn–O"}, "atoms_within_3.5_Å_xyz": "H -0.28 -0.12 0.00; O -1.26 -0.30 0.11; O 1.26 0.30 -0.11; H 1.78 0.92 -0.64; Ga 2.08 -1.25 0.42; O 0.53 -2.26 0.81; Ga -2.03 1.40 -0.11; Ga -1.52 -1.99 1.05; Zn 0.20 1.33 -2.54; O -1.48 1.95 -1.79; O 0.19 -0.51 -3.14; O -1.41 2.81 0.87; O -1.04 -1.65 2.85", "its_own_atoms'_wavenumbers_cm⁻¹": [3571, 3073, 1325, 948, 831, 611, 580, 543, 431, 260, 187, 133], "formation_energy_eV": {"r²SCAN": -1.05, "HSE06": -0.82, "DD-PBE0": -0.84, "HISS": -0.84, "HSE06, relaxed": -0.83}, "to_add_for_a_free_energy_eV": {"against": "0.01 bar of H₂O", "100 °C": 0.82}, "lowest_form_of_the_other_sort": {"it_is": "a whole molecule", "its_anions": [{"atom": "O", "its_metals_(and_how_many_O_each_has)": "Ga at 1.97 Å (4 O)", "Bader_charge_e": -1.29}], "hydrogen": [{"nearest_O_Å": 1.004, "next_O_Å": 1.69, "between_those_O_Å": 2.68, "nearest_O's_metals": "Ga at 1.97 Å (4 O)", "other_H_Å": 1.644, "Bader_charge_e": 0.64}, {"nearest_O_Å": 0.995, "next_O_Å": 1.79, "between_those_O_Å": 2.77, "nearest_O's_metals": "Ga at 1.97 Å (4 O)", "other_H_Å": 1.644, "Bader_charge_e": 0.65}], "from_the_chosen_site_Å": 2.92, "film's_change": {"furthest_move": "Ga by 0.83 Å", "move_over_0.5_Å": "1 Ga", "bonds_broken": "1 Ga–O and 1 Zn–O", "bonds_made": "1 Zn–O"}, "its_own_atoms'_wavenumbers_cm⁻¹": [3130, 2962, 1632, 1048, 835, 799, 426, 226, 168], "formation_energy_eV": {"r²SCAN": -0.7, "HSE06": -0.41, "DD-PBE0": -0.41, "HISS": -0.42, "HSE06, relaxed": -0.41}, "to_add_for_a_free_energy_eV": {"against": "0.01 bar of H₂O", "100 °C": 0.84}}}], "two_hydroxyls_over_the_whole_molecule_eV": {"r²SCAN": -0.35, "HSE06": -0.41, "DD-PBE0": -0.42, "HISS": -0.42, "HSE06, relaxed": -0.42}, "notes": ["At charge 0, the film doesn't go back once the defect is undone, but in r²SCAN stays 0.24 eV over where it began."], "note_on_the_runs": "A run of rough relaxations has up to four, with the time of all and the steps of the longest.", "run_times": ["rough r²SCAN relaxations of a search, in our DFT code, 46 runs (168 to 171 atoms): 106 to 3,068 s each on 4 vCPUs (AMD EPYC, Intel Xeon).", "relaxations with a learned potential, and not DFT (171 atoms): 8 s on one shared H100.", "r²SCAN relaxation and single point, in our DFT code, 3 runs (168 to 171 atoms): 159 to 220 s each on 8 vCPUs (AMD EPYC).", "single points in HSE06, DD-PBE0, HISS, with the search for lower states, in our DFT code, 2 runs (171 atoms): 38 to 46 s each on one H100.", "HSE06 relaxation and single point, in our DFT code, 2 runs (171 atoms): 22 to 23 s each on one H100.", "r²SCAN force constants by finite differences, in our DFT code, 3 runs (168 to 171 atoms): 236 to 1,877 s each on 8 vCPUs (AMD EPYC, Intel Xeon).", "the molecule H₂O in each method, with its modes, in our DFT code (3 atoms): 268 s on 8 vCPUs (AMD EPYC).", "rough r²SCAN relaxations of a search, in our DFT code (168 atoms): 7 s on one H200.", "r²SCAN relaxation and single point, in our DFT code (168 atoms): 11 s on one H200.", "single points in HSE06, DD-PBE0, HISS, with the search for lower states, in our DFT code (168 atoms): 36 s on one H200.", "HSE06 relaxation and single point, in our DFT code (168 atoms): 18 s on one H200.", "single points in r²SCAN, HSE06, DD-PBE0, HISS, with the search for lower states, in our DFT code (168 atoms): 130 s on one H200.", "single points in HSE06, with the search for lower states, in our DFT code (168 atoms): 34 s on one H200."]}